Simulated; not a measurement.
{"formula": "ZnBeS2", "space_group": "Cm", "property": "electric field gradients and quadrupole couplings", "method": {"name": "r²SCAN", "program": "dft", "known_error": "In our tests on 74 crystals, 83 quadrupole couplings of various elements lay typically 10% from the measured ones, and within 25% four times in five, though small ones can be far off."}, "notes": ["The gradients are for atoms at rest. Vzz is the tensor's principal value of largest size. A coupling is the size of eQVzz/h, for the isotope's tabulated quadrupole moment Q (Stone, IAEA, INDC(NDS)-0833, 2021). A site's number counts its element's sites in the structure's order.", "The remaining notes are on the crystal's structure and ground state.", "The gap in r²SCAN is typically 20 to 30% too narrow, by our tests."], "caution": "Some of these results are doubtful; see the notes after them.", "structure": {"cell": {"a": 11.983, "b": 3.611, "c": 6.317, "beta": 99.55}, "sites": [["Zn", "2a", 0, 0, 0], ["Zn", "2a", 0.2434, 0, 0.7345], ["Be", "2a", 0.4926, 0, 0.4851], ["Be", "2a", 0.7488, 0, 0.2483], ["S", "2a", 0.1962, 0, 0.0763], ["S", "2a", 0.4392, 0, 0.7849], ["S", "2a", 0.6717, 0, 0.5272], ["S", "2a", 0.9284, 0, 0.3209]], "relaxed_in": "r²SCAN", "starting_structure": "a calculated one from the Alexandria database"}, "values": {"sites": {"Zn1": {"Vzz_1e21_V_per_m2": -1.15, "asymmetry": 0.31, "Vzz_axis": "at 52° to its shortest bond (to S)", "isotope": "67Zn", "quadrupole_coupling_size_MHz": 3.4, "highest_NQR_line_MHz": 1.0}, "Zn2": {"Vzz_1e21_V_per_m2": -1.64, "asymmetry": 0.18, "Vzz_axis": "at 51° to its shortest bond (to S)", "isotope": "67Zn", "quadrupole_coupling_size_MHz": 4.85, "highest_NQR_line_MHz": 1.45}, "Be1": {"Vzz_1e21_V_per_m2": -0.06, "asymmetry": 0.64, "isotope": "9Be", "quadrupole_coupling_size_MHz": 0.076, "highest_NQR_line_MHz": 0.041}, "Be2": {"Vzz_1e21_V_per_m2": 0.08, "asymmetry": 0.94, "isotope": "9Be", "quadrupole_coupling_size_MHz": 0.102, "highest_NQR_line_MHz": 0.058}, "S1": {"Vzz_1e21_V_per_m2": 0.44, "asymmetry": 0.94, "isotope": "33S", "quadrupole_coupling_size_MHz": 0.736, "highest_NQR_line_MHz": 0.418}, "S2": {"Vzz_1e21_V_per_m2": 1.48, "asymmetry": 0.58, "isotope": "33S", "quadrupole_coupling_size_MHz": 2.48, "highest_NQR_line_MHz": 1.3}, "S3": {"Vzz_1e21_V_per_m2": 1.01, "asymmetry": 0.55, "isotope": "33S", "quadrupole_coupling_size_MHz": 1.69, "highest_NQR_line_MHz": 0.887}, "S4": {"Vzz_1e21_V_per_m2": -1.21, "asymmetry": 0.48, "isotope": "33S", "quadrupole_coupling_size_MHz": 2.04, "highest_NQR_line_MHz": 1.06}}}, "ground_state": {"method": "r²SCAN", "program": "dft", "energy_above_hull_meV_per_atom": 23, "magnetic_order": "none"}, "notes_on_the_results": {"notes": ["Where the asymmetry is near 1, Vzz's sign and axis say little."]}, "run_times": {"this_property": ["r²SCAN single point with electric field gradients (8 atoms, 288 k-points): 14 s on 4 vCPUs (AMD EPYC)."]}}